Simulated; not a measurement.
{"formula": "Ba3Al2Si3", "space_group": "Cmcm", "property": "optical response and colour of a metal", "method": {"name": "r²SCAN", "program": "dft", "known_error": "In our tests on 21 metals, its reflectance near 633 nm missed the measured one by 4 percentage points in the median, but by 19 to 28 in copper, TiN and AuAl₂, and in an earlier test by 38 in VN."}, "notes": ["The spectrum is that of independent particles, without local fields or spin–orbit coupling. The free electrons' damping isn't calculated, but taken as 0.1 eV. The transitions between bands are smeared by 0.1 eV, and their lifetimes, which would smooth peaks and dips, are left out.", "A reflectance is a flat surface's at normal incidence, and the colour is that of its mirror reflection in daylight. They and ε are means over polarisations. The film is free-standing and has that mean ε, and the sunlight is AM1.5G. The sphere is far smaller than the wavelength, and a value for a range is a mean over photon energy."], "caution": "Some of these results are doubtful; see the notes after them.", "values": {"unscreened_plasma_energy_of_free_electrons_eV": null, "polarisation_of_plasmon_and_onset": "none, as they are those of the mean ε", "lowest_plasmon_eV": null, "interband_onset_eV": null, "reflectance_percent": {"450 nm": 50, "550 nm": 47, "633 nm": 46, "650 nm": 46}, "permittivity_at_633_nm": {"ε1": 12, "ε2": 17}, "interband_ε2": {"0.5 eV": 17, "0.75 eV": 9.8, "1 eV": 13, "1.25 eV": 16, "1.5 eV": 15, "2 eV": 18, "3 eV": 19, "5 eV": 6.0}, "colour_CIELAB": {"L*": 74, "a*": 1, "b*": -2, "C*": 2}, "sunlight_absorbed_by_an_opaque_piece_percent": 53, "daylight_through_a_10_nm_film_percent": 24, "width_of_hyperbolic_range_eV": 0.0, "absorption_of_a_small_sphere_in_water_um2_per_um3": {"400 to 700 nm": 11, "700 to 1350 nm": 3.6}, "mean_interband_ε2_from_800_to_2500_nm": 13}, "structure": {"cell": {"a": 4.589, "b": 12.981, "c": 15.193}, "sites": [["Ba", "4c", 0, 0.1423, 0.25], ["Ba", "8f", 0, 0.4276, 0.1034], ["Al", "8f", 0, 0.2666, 0.5959], ["Si", "4c", 0, 0.8279, 0.25], ["Si", "8f", 0, 0.1592, 0.0442]], "relaxed_in": "r²SCAN", "starting_structure": "a calculated one from the Alexandria database"}, "ground_state": {"method": "r²SCAN", "program": "dft", "energy_above_hull_meV_per_atom": 54, "magnetic_order": "none"}, "notes_on_the_results": {"notes": ["In this method it is a semimetal, whose few free carriers depend on how the Fermi level is smeared. Their plasma energy comes out about 1.4 eV (2.0 along a, 0.9 along b and 1.0 along c), which is too rough to count as a value, and the plasmon gets none either.", "Up to 8 eV, the mean ε₂ of the transitions between bands has a local peak of 19 at 2.9 eV. It is already over 1 at 0.3 eV, the lowest energy that is looked at, so no onset is given.", "At 633 nm, by axis, ε is 8.6 + 16i along a, 16 + 11i along b and 12 + 24i along c. Depending on the polarisation, it reflects 45% along a, 42% along b and 52% along c, a contrast of 10 points.", "The absorption of a small sphere of it in water has no strong, clear peak between 0.5 and 5 eV, but rises to 87 μm² per μm³ by 5 eV. The sphere's plasmon needs ε₁ near −3.5 and a small ε₂.", "From 2.83 eV to 3.65 eV, ε₁ is negative for one polarisation and positive for another, and that is the widest of several such stretches. But to count as hyperbolic it has to be larger in size than ε₂ in both, and no such range is 0.05 eV wide. Within that stretch it comes nearest at 3.32 eV, where ε is −4.6 + 13i along a, 2.9 + 15i along b and −4.2 + 18i along c."]}, "run_times": {"this_property": ["r²SCAN single point with independent-particle optics (16 atoms, 180 k-points, 203 bands, k·p interpolation between the k-points): 67 s on 16 vCPUs (AMD EPYC)."]}}